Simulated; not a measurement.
{"formula": "Re2O7", "space_group": "P2_12_12_1", "property": "relaxed structure and ground state", "method": {"name": "BEEF-vdW", "program": "VASP 6.6.1", "in_general": "The crystal is relaxed with density functional theory in VASP, a plane-wave PAW code, using BEEF-vdW, a nonlocal van der Waals functional that was trained on molecules, solids and surfaces, with spin. DFT starts from a learned potential's guess (PET-MAD or PET-OMat) where that lies near the starting structure, and from the starting structure too where the guess goes far. A few collinear magnetic orders are tried wherever a moment survives, and the relaxation keeps the starting symmetry unless such an order lowers it. All this is at 0 K, for perfectly ordered crystals, without zero-point energy, spin–orbit coupling or a Hubbard U. VASP gives the energies, forces and stresses, and our own optimiser moves the atoms and the cell, with the stress corrected for the finite cutoff."}, "structure": {"cell": {"a": 5.654, "b": 13.119, "c": 15.862}, "sites": [["Re", "4a", 0.0475, 0.2349, 0.1432], ["Re", "4a", 0.0538, 0.4645, 0.8596], ["Re", "4a", 0.1838, 0.0218, 0.8604], ["Re", "4a", 0.2075, 0.7898, 0.1388], ["O", "4a", -0.0177, 0.261, 0.2746], ["O", "4a", -0.0073, 0.4922, 0.7299], ["O", "4a", -0.0081, 0.2143, 0.0389], ["O", "4a", -0.0055, 0.4381, 0.9628], ["O", "4a", 0.0759, 0.7545, 0.0466], ["O", "4a", 0.0331, 0.9921, 0.9504], ["O", "4a", 0.0351, 0.2768, 0.6502], ["O", "4a", 0.0621, 0.0484, 0.3568], ["O", "4a", 0.2213, 0.0775, 0.6376], ["O", "4a", 0.2363, 0.847, 0.3581], ["O", "4a", 0.2438, 0.4394, 0.3662], ["O", "4a", 0.2671, 0.6405, 0.3307], ["O", "4a", 0.2686, 0.8695, 0.6687], ["O", "4a", 0.2433, 0.3339, 0.1417]], "relaxed_in": "BEEF-vdW", "starting_structure": "a measured one from the Crystallography Open Database", "before_relaxation": {"space_group": "P2_12_12_1", "cell": {"a": 5.448, "b": 12.508, "c": 15.196}, "sites": [["Re", "4a", 0.0629, 0.2326, 0.1363], ["Re", "4a", 0.0656, 0.4749, 0.8697], ["Re", "4a", 0.1745, 0.0262, 0.8573], ["Re", "4a", 0.192, 0.7803, 0.1365], ["O", "4a", 0.011, 0.2522, 0.2725], ["O", "4a", 0.013, 0.5006, 0.7349], ["O", "4a", 0.017, 0.2157, 0.0273], ["O", "4a", 0.019, 0.4482, 0.9747], ["O", "4a", 0.033, 0.7372, 0.0437], ["O", "4a", 0.037, 0.9853, 0.9504], ["O", "4a", 0.042, 0.2904, 0.65], ["O", "4a", 0.079, 0.052, 0.3421], ["O", "4a", 0.217, 0.0837, 0.6313], ["O", "4a", 0.231, 0.8386, 0.3622], ["O", "4a", 0.234, 0.4191, 0.3822], ["O", "4a", 0.238, 0.6261, 0.3375], ["O", "4a", 0.245, 0.8753, 0.6628], ["O", "4a", 0.25, 0.3394, 0.1359]]}}, "values": {"volume_Å3_per_atom": 16.34, "density_g_per_cm3": 5.47, "formation_energy_eV_per_atom": -1.571, "band_gap_eV": 2.86, "least_direct_gap_eV": 2.86, "magnetic_order": "none"}, "measured": ["Measured at an unlisted temperature: a = 5.448 Å, b = 12.508 Å and c = 15.196 Å (Krebs et al., Inorganic Chemistry 8, 436, 1969; COD 4343785). The relaxed volume is 13.6% larger. In the measured cell, the relaxed fractional coordinates put the farthest atom 0.36 Å from its measured place."], "notes_on_the_results": {"notes": ["Relaxed Re₂O₇: space group P2_12_12_1, 72 atoms in the primitive cell, 16.34 Å³ per atom, 5.47 g/cm³", "Neighbours: Re1 and Re2 have 6 O (3 at 1.70 to 1.77 and 3 at 2.12 to 2.25 Å) [ReO₆ octahedron, uneven bonds, angles 77 to 103°]. Re3 and Re4 have 4 O at 1.71 to 1.79 Å [ReO₄ tetrahedron]. O1, O2, O9, O10, O12 and O13 have 2 Re (1 at 1.77 to 1.79 and 1 at 2.12 to 2.25 Å) (147 to 155° apart). O3, O4, O5, O6, O7, O8, O11 and O14 have 1 Re at 1.70 to 1.71 Å. The shortest Re–Re distance is 3.77 Å.", "The strongest bonds, judged by their lengths, form layers, and the shortest contact between those is O–O at 3.09 Å.", "Formation energy: −1.571 eV per atom, from hcp Re (space group P6_3/mmc) and O₂ molecules.", "Magnetism: no moments survive from a start with parallel spins.", "Band gap (BEEF-vdW): 2.86 eV, direct, at Γ."]}, "run_times": {"this_calculation": ["The learned potential PET-MAD, first guess at the structure, which DFT may not use (72 atoms): 17 s on 4 vCPUs (Intel Xeon).", "VASP, BEEF-vdW single point (72 atoms, 6 k-points, spin-polarised, light settings): 48 min on 32 vCPUs (AMD EPYC).", "The learned potential PET-OMat, finite-difference Hessian to precondition DFT's relaxation, 2 runs (72 atoms): 21 to 22 s each on 4 vCPUs (Intel Xeon).", "VASP, BEEF-vdW relaxation, 2 runs (72 atoms): 69 min (20 k-points, 3 steps) and 83 min (6 k-points, 10 steps) on 32 vCPUs (Intel Xeon).", "VASP, BEEF-vdW single point with band energies (72 atoms, 8 k-points, bands at 43 k-points): 94 min on 32 vCPUs (Intel Xeon).", "Together these used 157 vCPU-hours."]}}